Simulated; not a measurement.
{"formula": "Ag5HgCl12", "space_group": "P-1", "property": "electric field gradients and quadrupole couplings", "method": {"name": "r²SCAN+rVV10", "program": "dft", "known_error": "These runs use the DFT code's usual PAW data, as the ground state did."}, "notes": ["The gradients are for atoms at rest. Vzz is the tensor's principal value of largest size. A coupling is the size of eQVzz/h, for the isotope's tabulated quadrupole moment Q (Stone, IAEA, INDC(NDS)-0833, 2021). A site's number counts its element's sites in the structure's order.", "Spin–orbit coupling is left out, which can move the gradients at and beside Hg. In our tests it moved some heavy elements' by next to nothing, and Bi's in Bi₂Se₃ by over half.", "We haven't compared a gradient at Hg with measurement, so the known error doesn't cover it.", "The gradients are those of the magnetic state, whose order, uneven filling of the orbitals or slight distortion can give a site a gradient or an asymmetry that the structure's symmetry forbids. Where it makes a site's atoms differ, the largest is given. An NQR line leaves out the hyperfine field of that order, which would split it.", "The remaining notes are on the crystal's structure and ground state.", "Without a U, the gap in r²SCAN+rVV10 of a compound with moments on an open d shell can be several times too narrow.", "r²SCAN+rVV10 can choose the wrong magnetic order, or give one to a crystal that really has none."], "caution": "The crystal's structure or ground state is in some doubt; see the notes after the results.", "values": {"sites": {"Ag1": {"Vzz_1e21_V_per_m2": -6.36, "asymmetry": 0.34}, "Ag2": {"Vzz_1e21_V_per_m2": -6.2, "asymmetry": 0.03}, "Ag3": {"Vzz_1e21_V_per_m2": -5.3, "asymmetry": 0.43}, "Hg": {"Vzz_1e21_V_per_m2": 29.9, "asymmetry": 0.19, "Vzz_axis": "at 89° to its shortest bond (to Cl)", "isotope": "201Hg", "quadrupole_coupling_size_MHz": 279, "highest_NQR_line_MHz": 141}, "Cl1": {"Vzz_1e21_V_per_m2": -13.2, "asymmetry": 0.18, "isotope": "35Cl", "quadrupole_coupling_size_MHz": 26.2, "highest_NQR_line_MHz": 13.2}, "Cl2": {"Vzz_1e21_V_per_m2": -10.0, "asymmetry": 0.11, "isotope": "35Cl", "quadrupole_coupling_size_MHz": 19.8, "highest_NQR_line_MHz": 9.93}, "Cl3": {"Vzz_1e21_V_per_m2": -11.8, "asymmetry": 0.52, "isotope": "35Cl", "quadrupole_coupling_size_MHz": 23.3, "highest_NQR_line_MHz": 12.2}, "Cl4": {"Vzz_1e21_V_per_m2": -13.5, "asymmetry": 0.16, "isotope": "35Cl", "quadrupole_coupling_size_MHz": 26.7, "highest_NQR_line_MHz": 13.4}, "Cl5": {"Vzz_1e21_V_per_m2": -12.9, "asymmetry": 0.53, "isotope": "35Cl", "quadrupole_coupling_size_MHz": 25.4, "highest_NQR_line_MHz": 13.3}, "Cl6": {"Vzz_1e21_V_per_m2": -11.7, "asymmetry": 0.5, "isotope": "35Cl", "quadrupole_coupling_size_MHz": 23.1, "highest_NQR_line_MHz": 12.0}}}, "structure": {"cell": {"a": 6.473, "b": 6.481, "c": 11.552, "alpha": 84.93, "beta": 80.53, "gamma": 66.55}, "sites": [["Ag", "1a", 0, 0, 0], ["Ag", "2i", 0.1652, 0.6656, 0.5002], ["Ag", "2i", 0.3326, 0.3325, 0.9979], ["Hg", "1f", 0.5, 0, 0.5], ["Cl", "2i", 0.0777, 0.2962, 0.8722], ["Cl", "2i", 0.1692, 0.3715, 0.3758], ["Cl", "2i", 0.1555, 0.9509, 0.6297], ["Cl", "2i", 0.2559, 0.0399, 0.1254], ["Cl", "2i", 0.4098, 0.6333, 0.8763], ["Cl", "2i", 0.4918, 0.6988, 0.3705]], "relaxed_in": "r²SCAN+rVV10", "starting_structure": "a calculated one from the Alexandria database"}, "ground_state": {"method": "r²SCAN+rVV10", "program": "dft", "energy_above_hull_meV_per_atom": 18, "magnetic_order": "antiferromagnetic"}, "notes_on_the_results": {"notes": ["The remaining notes are on the crystal's structure and ground state.", "A non-collinear magnetic order, of which none was calculated, is likely to be lower."]}, "run_times": {"this_property": ["r²SCAN+rVV10 single point with electric field gradients (36 atoms, 54 k-points, spin-polarised): 2.8 min on 16 vCPUs (Intel Xeon)."]}}